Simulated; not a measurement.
{"formula": "Gd3Y13O24", "space_group": "P1", "property": "infrared spectrum", "method": {"name": "r²SCAN, from the harmonic vibrations at Γ and the Born charges, with those charges from Berry phases, and with the electronic permittivity in HSE06", "program": "dft", "known_error": "In our tests of r²SCAN on 200 measured infrared and Raman lines of 41 crystals, half of the frequencies were within 1.6% and nine in ten within 7%, soft ones worst, but no intensity was compared with a measurement; none of those tests was on a magnet."}, "notes": ["In our tests HSE06's electronic permittivity was 5% below the measured one in MnO, and 7 to 25% below PBEsol+U's in four oxides.", "By symmetry, the optical modes are 117A, seen in both Raman and infrared spectra.", "Only a few kinds of bond are examined in naming a mode's motion, so it may also stretch others.", "The lines are at their harmonic, transverse frequencies. Stability away from Γ wasn't calculated. Intensities are areas, averaged over directions and for a mole of the formula as it's written. A relative one has the largest as 100. Only the main shares of the kinetic energy are given.", "The remaining notes are on the crystal's structure and ground state.", "The gap in r²SCAN is typically 20 to 30% too narrow, by our tests.", "r²SCAN can choose the wrong magnetic order, or give one to a crystal that really has none."], "caution": "Some of these results are doubtful; see the notes after them.", "structure": {"cell": {"a": 9.208, "b": 9.224, "c": 9.224, "alpha": 109.5, "beta": 109.43, "gamma": 109.44}, "sites": [["Gd", "1a", 0, 0, 0], ["Gd", "1a", 0.0318, 0.2173, 0.7483], ["Gd", "1a", 0.8128, 0.5308, 0.781], ["Y", "1a", 0.0321, 0.7165, 0.2502], ["Y", "1a", 0.0654, 0.5007, 0.5638], ["Y", "1a", 0.2506, 0.4686, 0.2832], ["Y", "1a", 0.2818, 0.2492, 0.5306], ["Y", "1a", 0.283, 0.7504, 0.032], ["Y", "1a", 0.3153, 0.0322, 0.7806], ["Y", "1a", 0.4981, 0.998, 0.4976], ["Y", "1a", 0.5309, 0.7827, 0.8137], ["Y", "1a", 0.532, 0.2816, 0.3131], ["Y", "1a", 0.564, 0.4995, 0.0642], ["Y", "1a", 0.7483, 0.966, 0.2804], ["Y", "1a", 0.7813, 0.25, 0.0333], ["Y", "1a", 0.781, 0.7483, 0.5294], ["O", "1a", 0.0104, 0.218, 0.4856], ["O", "1a", 0.0111, 0.4893, 0.303], ["O", "1a", 0.0216, 0.2639, 0.0031], ["O", "1a", 0.0462, 0.4827, 0.8028], ["O", "1a", 0.0523, 0.9752, 0.7678], ["O", "1a", 0.0555, 0.7918, 0.046], ["O", "1a", 0.239, 0.9784, 0.4994], ["O", "1a", 0.2533, 0.2109, 0.2636], ["O", "1a", 0.2722, 0.7823, 0.7928], ["O", "1a", 0.2931, 0.7178, 0.2705], ["O", "1a", 0.316, 0.2917, 0.8008], ["O", "1a", 0.3244, 0.5205, 0.5638], ["O", "1a", 0.51, 0.7068, 0.0203], ["O", "1a", 0.5111, 0.5209, 0.2916], ["O", "1a", 0.5206, 0.0198, 0.2592], ["O", "1a", 0.5413, 0.2381, 0.0624], ["O", "1a", 0.5499, 0.2773, 0.5705], ["O", "1a", 0.5543, 0.0116, 0.7608], ["O", "1a", 0.7369, 0.7383, 0.7567], ["O", "1a", 0.7476, 0.9854, 0.5387], ["O", "1a", 0.7709, 0.4772, 0.9921], ["O", "1a", 0.7889, 0.0208, 0.0728], ["O", "1a", 0.8126, 0.5091, 0.5171], ["O", "1a", 0.8237, 0.7601, 0.3023]], "relaxed_in": "r²SCAN", "starting_structure": "a calculated one from the Materials Project"}, "values": {"infrared_active_lines": 117, "strongest_line_cm-1": 356, "its_intensity_km_per_mol": 3850, "total_intensity_km_per_mol": 33544, "highest_polar_longitudinal_frequency_cm-1": 623, "lines": [{"frequency_cm-1": 104, "symmetry": "A", "relative_intensity": 0, "raman_active": true, "kinetic_energy": "Gd 63%, Y 30%"}, {"frequency_cm-1": 105, "symmetry": "A", "relative_intensity": 0, "raman_active": true, "kinetic_energy": "Gd 52%, Y 42%"}, {"frequency_cm-1": 107, "symmetry": "A", "relative_intensity": 0, "raman_active": true, "kinetic_energy": "Gd 50%, Y 42%"}, {"frequency_cm-1": 108, "symmetry": "A", "relative_intensity": 0, "raman_active": true, "kinetic_energy": "Y 55%, Gd 37%"}, {"frequency_cm-1": 111, "symmetry": "A", "relative_intensity": 0, "raman_active": true, "kinetic_energy": "Gd 60%, Y 34%"}, {"frequency_cm-1": 115, "symmetry": "A", "relative_intensity": 0, "raman_active": true, "kinetic_energy": "Y 52%, Gd 41%"}, {"frequency_cm-1": 117, "symmetry": "A", "relative_intensity": 0, "raman_active": true, "kinetic_energy": "Y 58%, Gd 34%"}, {"frequency_cm-1": 122, "symmetry": "A", "relative_intensity": 0, "raman_active": true, "kinetic_energy": "Y 73%, Gd 18%"}, {"frequency_cm-1": 123, "symmetry": "A", "relative_intensity": 0, "raman_active": true, "kinetic_energy": "Y 70%, Gd 22%"}, {"frequency_cm-1": 125, "symmetry": "A", "relative_intensity": 0, "raman_active": true, "kinetic_energy": "Y 63%, Gd 30%"}, {"frequency_cm-1": 128, "symmetry": "A", "relative_intensity": 0, "raman_active": true, "kinetic_energy": "Y 77%"}, {"frequency_cm-1": 129, "symmetry": "A", "relative_intensity": 0, "raman_active": true, "kinetic_energy": "Y 86%"}, {"frequency_cm-1": 147, "symmetry": "A", "relative_intensity": 0, "raman_active": true, "kinetic_energy": "Y 71%, Gd 20%"}, {"frequency_cm-1": 149, "symmetry": "A", "relative_intensity": 0, "raman_active": true, "kinetic_energy": "Y 77%, Gd 17%"}, {"frequency_cm-1": 150, "symmetry": "A", "relative_intensity": 0, "raman_active": true, "kinetic_energy": "Y 83%"}, {"frequency_cm-1": 150, "symmetry": "A", "relative_intensity": 0, "raman_active": true, "kinetic_energy": "Y 83%"}, {"frequency_cm-1": 153, "symmetry": "A", "relative_intensity": 0, "raman_active": true, "kinetic_energy": "Y 56%, Gd 39%"}, {"frequency_cm-1": 157, "symmetry": "A", "relative_intensity": 0, "raman_active": true, "kinetic_energy": "Y 70%, Gd 25%"}, {"frequency_cm-1": 158, "symmetry": "A", "relative_intensity": 0, "raman_active": true, "kinetic_energy": "Y 74%, Gd 20%"}, {"frequency_cm-1": 163, "symmetry": "A", "relative_intensity": 0, "raman_active": true, "kinetic_energy": "Y 79%, Gd 15%"}, {"frequency_cm-1": 164, "symmetry": "A", "relative_intensity": 0, "raman_active": true, "kinetic_energy": "Y 77%, Gd 18%"}, {"frequency_cm-1": 167, "symmetry": "A", "relative_intensity": 0, "raman_active": true, "kinetic_energy": "Y 87%"}, {"frequency_cm-1": 170, "symmetry": "A", "relative_intensity": 0, "raman_active": true, "kinetic_energy": "Y 80%"}, {"frequency_cm-1": 173, "symmetry": "A", "relative_intensity": 0, "raman_active": true, "kinetic_energy": "Y 78%, Gd 15%"}, {"frequency_cm-1": 176, "symmetry": "A", "relative_intensity": 0, "raman_active": true, "kinetic_energy": "Y 88%"}, {"frequency_cm-1": 179, "symmetry": "A", "relative_intensity": 0, "raman_active": true, "kinetic_energy": "Y 76%, Gd 17%"}, {"frequency_cm-1": 185, "symmetry": "A", "relative_intensity": 0, "raman_active": true, "kinetic_energy": "Y 85%"}, {"frequency_cm-1": 186, "symmetry": "A", "relative_intensity": 0, "raman_active": true, "kinetic_energy": "Y 88%"}, {"frequency_cm-1": 190, "symmetry": "A", "relative_intensity": 0, "raman_active": true, "kinetic_energy": "Y 90%"}, {"frequency_cm-1": 191, "symmetry": "A", "relative_intensity": 0, "raman_active": true, "kinetic_energy": "Y 91%"}, {"frequency_cm-1": 213, "symmetry": "A", "relative_intensity": 0, "raman_active": true, "kinetic_energy": "Y 71%, Gd 19%"}, {"frequency_cm-1": 215, "symmetry": "A", "relative_intensity": 0, "raman_active": true, "kinetic_energy": "Y 72%, Gd 18%"}, {"frequency_cm-1": 218, "symmetry": "A", "relative_intensity": 0, "raman_active": true, "kinetic_energy": "Y 74%, Gd 16%"}, {"frequency_cm-1": 223, "symmetry": "A", "relative_intensity": 0, "raman_active": true, "kinetic_energy": "Y 81%"}, {"frequency_cm-1": 226, "symmetry": "A", "relative_intensity": 0, "raman_active": true, "kinetic_energy": "Y 78%"}, {"frequency_cm-1": 228, "symmetry": "A", "relative_intensity": 1, "raman_active": true, "kinetic_energy": "Y 82%"}, {"frequency_cm-1": 231, "symmetry": "A", "relative_intensity": 2, "raman_active": true, "kinetic_energy": "Y 82%"}, {"frequency_cm-1": 232, "symmetry": "A", "relative_intensity": 1, "raman_active": true, "kinetic_energy": "Y 84%"}, {"frequency_cm-1": 234, "symmetry": "A", "relative_intensity": 1, "raman_active": true, "kinetic_energy": "Y 83%, O 16%"}, {"frequency_cm-1": 234, "symmetry": "A", "relative_intensity": 1, "raman_active": true, "kinetic_energy": "Y 86%"}, {"frequency_cm-1": 235, "symmetry": "A", "relative_intensity": 0, "raman_active": true, "kinetic_energy": "Y 86%"}, {"frequency_cm-1": 239, "symmetry": "A", "relative_intensity": 0, "raman_active": true, "kinetic_energy": "Y 88%"}, {"frequency_cm-1": 283, "symmetry": "A", "relative_intensity": 44, "raman_active": true, "kinetic_energy": "Y 50%, O 42%"}, {"frequency_cm-1": 283, "symmetry": "A", "relative_intensity": 54, "raman_active": true, "kinetic_energy": "O 49%, Y 44%"}, {"frequency_cm-1": 284, "symmetry": "A", "relative_intensity": 22, "raman_active": true, "kinetic_energy": "Y 70%, O 24%"}, {"frequency_cm-1": 287, "symmetry": "A", "relative_intensity": 82, "raman_active": true, "kinetic_energy": "O 82%, Y 17%", "motion": "stretches Y–O"}, {"frequency_cm-1": 289, "symmetry": "A", "relative_intensity": 42, "raman_active": true, "kinetic_energy": "Y 60%, O 37%"}, {"frequency_cm-1": 289, "symmetry": "A", "relative_intensity": 36, "raman_active": true, "kinetic_energy": "Y 65%, O 32%"}, {"frequency_cm-1": 303, "symmetry": "A", "relative_intensity": 8, "raman_active": true, "kinetic_energy": "O 91%", "motion": "stretches Y–O"}, {"frequency_cm-1": 308, "symmetry": "A", "relative_intensity": 6, "raman_active": true, "kinetic_energy": "O 90%"}, {"frequency_cm-1": 309, "symmetry": "A", "relative_intensity": 9, "raman_active": true, "kinetic_energy": "O 91%"}, {"frequency_cm-1": 310, "symmetry": "A", "relative_intensity": 3, "raman_active": true, "kinetic_energy": "O 92%"}, {"frequency_cm-1": 311, "symmetry": "A", "relative_intensity": 25, "raman_active": true, "kinetic_energy": "O 86%", "motion": "stretches Y–O"}, {"frequency_cm-1": 312, "symmetry": "A", "relative_intensity": 25, "raman_active": true, "kinetic_energy": "O 85%", "motion": "stretches Y–O"}, {"frequency_cm-1": 313, "symmetry": "A", "relative_intensity": 24, "raman_active": true, "kinetic_energy": "O 85%, Y 15%", "motion": "stretches Y–O"}, {"frequency_cm-1": 316, "symmetry": "A", "relative_intensity": 1, "raman_active": true, "kinetic_energy": "O 94%"}, {"frequency_cm-1": 317, "symmetry": "A", "relative_intensity": 0, "raman_active": true, "kinetic_energy": "O 95%", "motion": "stretches Y–O"}, {"frequency_cm-1": 317, "symmetry": "A", "relative_intensity": 4, "raman_active": true, "kinetic_energy": "O 94%", "motion": "stretches Y–O"}, {"frequency_cm-1": 321, "symmetry": "A", "relative_intensity": 27, "raman_active": true, "kinetic_energy": "O 91%", "motion": "stretches Y–O"}, {"frequency_cm-1": 321, "symmetry": "A", "relative_intensity": 31, "raman_active": true, "kinetic_energy": "O 91%", "motion": "stretches Y–O"}, {"frequency_cm-1": 322, "symmetry": "A", "relative_intensity": 30, "raman_active": true, "kinetic_energy": "O 92%", "motion": "stretches Y–O"}, {"frequency_cm-1": 323, "symmetry": "A", "relative_intensity": 7, "raman_active": true, "kinetic_energy": "O 96%", "motion": "stretches Y–O"}, {"frequency_cm-1": 323, "symmetry": "A", "relative_intensity": 10, "raman_active": true, "kinetic_energy": "O 96%", "motion": "stretches Y–O"}, {"frequency_cm-1": 340, "symmetry": "A", "relative_intensity": 4, "raman_active": true, "kinetic_energy": "O 95%", "motion": "stretches Y–O"}, {"frequency_cm-1": 340, "symmetry": "A", "relative_intensity": 0, "raman_active": true, "kinetic_energy": "O 96%", "motion": "stretches Y–O"}, {"frequency_cm-1": 342, "symmetry": "A", "relative_intensity": 0, "raman_active": true, "kinetic_energy": "O 96%", "motion": "stretches Y–O"}, {"frequency_cm-1": 343, "symmetry": "A", "relative_intensity": 0, "raman_active": true, "kinetic_energy": "O 96%"}, {"frequency_cm-1": 343, "symmetry": "A", "relative_intensity": 0, "raman_active": true, "kinetic_energy": "O 96%"}, {"frequency_cm-1": 344, "symmetry": "A", "relative_intensity": 0, "raman_active": true, "kinetic_energy": "O 97%"}, {"frequency_cm-1": 347, "symmetry": "A", "relative_intensity": 0, "raman_active": true, "kinetic_energy": "O 96%", "motion": "stretches Y–O"}, {"frequency_cm-1": 348, "symmetry": "A", "relative_intensity": 0, "raman_active": true, "kinetic_energy": "O 95%", "motion": "stretches Y–O"}, {"frequency_cm-1": 353, "symmetry": "A", "relative_intensity": 52, "raman_active": true, "kinetic_energy": "O 92%", "motion": "stretches Y–O"}, {"frequency_cm-1": 353, "symmetry": "A", "relative_intensity": 58, "raman_active": true, "kinetic_energy": "O 91%", "motion": "stretches Y–O"}, {"frequency_cm-1": 355, "symmetry": "A", "relative_intensity": 97, "raman_active": true, "kinetic_energy": "O 89%", "motion": "stretches Y–O"}, {"frequency_cm-1": 356, "symmetry": "A", "relative_intensity": 100, "raman_active": true, "kinetic_energy": "O 89%", "motion": "stretches Y–O"}, {"frequency_cm-1": 370, "symmetry": "A", "relative_intensity": 0, "raman_active": true, "kinetic_energy": "O 92%", "motion": "stretches Y–O"}, {"frequency_cm-1": 370, "symmetry": "A", "relative_intensity": 1, "raman_active": true, "kinetic_energy": "O 92%", "motion": "stretches Y–O"}, {"frequency_cm-1": 372, "symmetry": "A", "relative_intensity": 0, "raman_active": true, "kinetic_energy": "O 93%", "motion": "stretches Y–O"}, {"frequency_cm-1": 373, "symmetry": "A", "relative_intensity": 0, "raman_active": true, "kinetic_energy": "O 94%", "motion": "stretches Y–O"}, {"frequency_cm-1": 373, "symmetry": "A", "relative_intensity": 0, "raman_active": true, "kinetic_energy": "O 94%", "motion": "stretches Y–O"}, {"frequency_cm-1": 386, "symmetry": "A", "relative_intensity": 0, "raman_active": true, "kinetic_energy": "O 93%", "motion": "stretches Y–O"}, {"frequency_cm-1": 386, "symmetry": "A", "relative_intensity": 0, "raman_active": true, "kinetic_energy": "O 92%", "motion": "stretches Y–O"}, {"frequency_cm-1": 387, "symmetry": "A", "relative_intensity": 0, "raman_active": true, "kinetic_energy": "O 94%", "motion": "stretches Y–O"}, {"frequency_cm-1": 388, "symmetry": "A", "relative_intensity": 0, "raman_active": true, "kinetic_energy": "O 94%", "motion": "stretches Y–O"}, {"frequency_cm-1": 389, "symmetry": "A", "relative_intensity": 0, "raman_active": true, "kinetic_energy": "O 95%", "motion": "stretches Y–O"}, {"frequency_cm-1": 401, "symmetry": "A", "relative_intensity": 4, "raman_active": true, "kinetic_energy": "O 98%"}, {"frequency_cm-1": 404, "symmetry": "A", "relative_intensity": 3, "raman_active": true, "kinetic_energy": "O 98%", "motion": "stretches Y–O"}, {"frequency_cm-1": 404, "symmetry": "A", "relative_intensity": 3, "raman_active": true, "kinetic_energy": "O 98%", "motion": "stretches Y–O"}, {"frequency_cm-1": 415, "symmetry": "A", "relative_intensity": 0, "raman_active": true, "kinetic_energy": "O 97%", "motion": "stretches Y–O"}, {"frequency_cm-1": 426, "symmetry": "A", "relative_intensity": 0, "raman_active": true, "kinetic_energy": "O 96%", "motion": "stretches Y–O"}, {"frequency_cm-1": 426, "symmetry": "A", "relative_intensity": 0, "raman_active": true, "kinetic_energy": "O 96%", "motion": "stretches Y–O"}, {"frequency_cm-1": 428, "symmetry": "A", "relative_intensity": 0, "raman_active": true, "kinetic_energy": "O 96%", "motion": "stretches Y–O"}, {"frequency_cm-1": 430, "symmetry": "A", "relative_intensity": 0, "raman_active": true, "kinetic_energy": "O 96%", "motion": "stretches Y–O"}, {"frequency_cm-1": 445, "symmetry": "A", "relative_intensity": 2, "raman_active": true, "kinetic_energy": "O 98%", "motion": "stretches Y–O"}, {"frequency_cm-1": 446, "symmetry": "A", "relative_intensity": 3, "raman_active": true, "kinetic_energy": "O 98%", "motion": "stretches Y–O"}, {"frequency_cm-1": 447, "symmetry": "A", "relative_intensity": 3, "raman_active": true, "kinetic_energy": "O 98%", "motion": "stretches Y–O"}, {"frequency_cm-1": 455, "symmetry": "A", "relative_intensity": 0, "raman_active": true, "kinetic_energy": "O 99%", "motion": "stretches Y–O"}, {"frequency_cm-1": 455, "symmetry": "A", "relative_intensity": 0, "raman_active": true, "kinetic_energy": "O 99%", "motion": "stretches Y–O"}, {"frequency_cm-1": 458, "symmetry": "A", "relative_intensity": 0, "raman_active": true, "kinetic_energy": "O 99%", "motion": "stretches Y–O"}, {"frequency_cm-1": 471, "symmetry": "A", "relative_intensity": 0, "raman_active": true, "kinetic_energy": "O 99%", "motion": "stretches Y–O"}, {"frequency_cm-1": 472, "symmetry": "A", "relative_intensity": 0, "raman_active": true, "kinetic_energy": "O 99%", "motion": "stretches Y–O"}, {"frequency_cm-1": 475, "symmetry": "A", "relative_intensity": 0, "raman_active": true, "kinetic_energy": "O 99%", "motion": "stretches Y–O"}, {"frequency_cm-1": 507, "symmetry": "A", "relative_intensity": 0, "raman_active": true, "kinetic_energy": "O 95%", "motion": "stretches Y–O"}, {"frequency_cm-1": 524, "symmetry": "A", "relative_intensity": 0, "raman_active": true, "kinetic_energy": "O 95%", "motion": "stretches Y–O"}, {"frequency_cm-1": 524, "symmetry": "A", "relative_intensity": 0, "raman_active": true, "kinetic_energy": "O 95%", "motion": "stretches Y–O"}, {"frequency_cm-1": 524, "symmetry": "A", "relative_intensity": 0, "raman_active": true, "kinetic_energy": "O 95%", "motion": "stretches Y–O"}, {"frequency_cm-1": 552, "symmetry": "A", "relative_intensity": 10, "raman_active": true, "kinetic_energy": "O 94%", "motion": "stretches Y–O"}, {"frequency_cm-1": 552, "symmetry": "A", "relative_intensity": 10, "raman_active": true, "kinetic_energy": "O 94%", "motion": "stretches Y–O"}, {"frequency_cm-1": 552, "symmetry": "A", "relative_intensity": 8, "raman_active": true, "kinetic_energy": "O 94%", "motion": "stretches Y–O"}, {"frequency_cm-1": 558, "symmetry": "A", "relative_intensity": 0, "raman_active": true, "kinetic_energy": "O 100%", "motion": "stretches Y–O"}, {"frequency_cm-1": 565, "symmetry": "A", "relative_intensity": 0, "raman_active": true, "kinetic_energy": "O 100%", "motion": "stretches Y–O"}, {"frequency_cm-1": 565, "symmetry": "A", "relative_intensity": 0, "raman_active": true, "kinetic_energy": "O 100%", "motion": "stretches Y–O"}, {"frequency_cm-1": 580, "symmetry": "A", "relative_intensity": 0, "raman_active": true, "kinetic_energy": "O 95%", "motion": "stretches Y–O"}, {"frequency_cm-1": 580, "symmetry": "A", "relative_intensity": 0, "raman_active": true, "kinetic_energy": "O 95%", "motion": "stretches Y–O"}, {"frequency_cm-1": 586, "symmetry": "A", "relative_intensity": 0, "raman_active": true, "kinetic_energy": "O 96%", "motion": "stretches Y–O"}, {"frequency_cm-1": 587, "symmetry": "A", "relative_intensity": 0, "raman_active": true, "kinetic_energy": "O 96%", "motion": "stretches Y–O"}, {"frequency_cm-1": 587, "symmetry": "A", "relative_intensity": 0, "raman_active": true, "kinetic_energy": "O 96%", "motion": "stretches Y–O"}]}, "ground_state": {"method": "r²SCAN", "program": "dft", "energy_above_hull_meV_per_atom": 1, "magnetic_order": "ferrimagnetic", "kind_of_order_is_decided_in_this_method": false}, "notes_on_the_results": {"notes": ["The second strongest line, at 355 cm⁻¹, is 97% as strong as the strongest, so a small error could make them change places.", "The Born charges, as means over directions and each element's atoms, are 3.71 for Gd, 3.68 for Y and −2.46 for O. A line's dipole needn't follow from the mean Born charges, since their principal values run from 2.85 to 4.27 for Y.", "The remaining notes are on the crystal's structure and ground state.", "The magnetic order is undecided, since the lowest states are too close to rank with confidence."]}, "run_times": {"this_property": ["r²SCAN finite-difference Γ-point phonons with their ground state (40 atoms, 3×3×3 k-mesh, spin-polarised): 2.6 h on 16 vCPUs (Intel Xeon).", "r²SCAN single point with Berry-phase polarisation, 241 runs (40 atoms, 3×3×3 k-mesh, spin-polarised): 32 s to 2.7 min each on 16 vCPUs, summing to 4.9 h.", "HSE06 single point (40 atoms, 8 k-points, spin-polarised): 2.0 min on 16 vCPUs (Intel Xeon).", "HSE06 DFPT permittivity and Born charges with their ground state (40 atoms, 8 k-points, further k-points of its own for the field's response, spin-polarised): 17 min on 32 vCPUs (Intel Xeon).", "Together these used 130 vCPU-hours."]}}